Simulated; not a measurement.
{"formula": "RuAl6", "space_group": "Cmcm", "property": "Seebeck coefficient against doping and temperature", "of": {"carriers": "electrons"}, "method": {"name": "Boltzmann equation at a constant relaxation time, on r²SCAN's bands with spin–orbit coupling", "program": "The DFT code and BoltzTraP2 26.3.1", "known_error": "In our tests on six undoped semimetals at 300 K, it had the wrong sign in four, and missed the measured coefficients by 9 to 177 μV/K. In later tests with the DFT code on ScAs and WSi₂, whose bands overlap by over 1 eV, it had the right signs, and missed their small coefficients by up to 7 μV/K. Our only test on a doped crystal whose bands overlap by over 0.1 eV in r²SCAN was Cu₃SbSe₄, which is really a semiconductor, and there it missed measured coefficients by up to 340 μV/K."}, "notes": ["Each mass is that of one parabolic band with as many electrons and the same conductivity or Seebeck coefficient. Those are of the electrons alone, and count the undoped crystal's own among them.", "The values without an axis are for grains of all orientations side by side.", "While one sign of carrier conducts, the coefficient depends on how the relaxation time changes with energy, and not on its length. The second set of values has scattering in proportion to the density of states, which in doped crystals missed measurements by more, nearly always falling short, and sometimes had the wrong sign. Among undoped semimetals it had the measured sign in CoSi, NbP, NbAs, TaAs and ScAs, but on r²SCAN's bands not in Fe₂VAl.", "Doping only moves the Fermi level in the static crystal's bands, which is crude at 10²¹ per cm³. Phonon drag and polarons are left out, and whether the crystal can be so doped or so heated isn't calculated."], "caution": "Some of these results are doubtful; see the notes after them.", "values": {"seebeck_coefficient_microvolt_per_K": null}, "structure": {"cell": {"a": 7.463, "b": 6.514, "c": 8.934}, "sites": [["Ru", "4c", 0, 0.0354, 0.25], ["Al", "8e", 0.1805, 0, 0], ["Al", "8f", 0, 0.3577, 0.0987], ["Al", "8g", 0.1804, 0.7012, 0.25]], "relaxed_in": "r²SCAN", "starting_structure": "a calculated one from the Materials Project"}, "ground_state": {"method": "r²SCAN", "program": "dft", "energy_above_hull_meV_per_atom": 0, "magnetic_order": "none"}, "notes_on_the_results": {"notes": ["The interpolation misses further points by about 14 meV, which is more than our check allows. So the figures are only a guide, and aren't counted as this crystal's values.", "The undoped crystal's own electrons and holes change the coefficient by 10 μV/K or more up to 10²¹ per cm³ at 300 K, up to 10²¹ at 600 K and up to 10²¹ at 900 K, and the second set's often at heavier doping and lower temperature too. Those values, of which some even have their sign reversed, hang on the overlap, and on giving electrons and holes the same relaxation time.", "The bands have an overlap of 0.75 eV, against an overlap of 0.75 eV without spin–orbit coupling. A narrow gap or an overlap can change much with the method, and these results with it.", "Within 0.3 eV of their bottom, the conduction bands have minima at a point near k = (1, 0, 0.06) (2 valleys), at a point near k = (0.61, 0, 0.02) (2 valleys, 0.03 eV higher), at a point near k = (0.14, 0.44, 0) (4 valleys, 0.04 eV higher), at the zone-boundary point k = (0.5, 0.5, 0) (2 valleys, 0.10 eV higher) and further off at other points. Here k is in the reciprocal axes of the conventional cell. Valleys with a barrier of under 15 meV between them count as one.", "BoltzTraP2 interpolated the bands from 779 k-points that symmetry leaves distinct, and misses further points in and around the overlap by about 14 meV.", "If the real crystal has a gap, even HSE06 may leave it too narrow or closed, since the structure was relaxed without one, which can move the bonds that set it.", "The undoped values hang on the overlap, and the coefficient above all on the assumption that electrons and holes have the same relaxation time.", "The highest power factor is sought among the dopings of 10¹⁷ to 10²¹ per cm³ that give the coefficient the carriers' own sign, and leave the Fermi level within 0.5 eV of the overlap. At 300, 600 and 900 K it is still rising at one of those limits. At 300, 600 and 900 K its coefficient is under 100 μV/K in size, so the carriers' own conduction of heat would leave a poor thermoelectric."]}, "run_times": {"this_property": ["r²SCAN+SOC single point with band energies, 4 runs (14 atoms, 288 k-points): from 11 s (bands at 42 k-points) to 47 s (bands at 262 k-points) on 16 vCPUs (AMD EPYC), summing to 2.2 min.", "BoltzTraP2, band interpolation and Boltzmann transport (14 atoms, 12 bands, 779 irreducible k-points): 19 s on 4 vCPUs (Intel Xeon).", "BoltzTraP2, band interpolation and search for valleys (14 atoms, 12 bands, 779 irreducible k-points): 18 s on 4 vCPUs (Intel Xeon).", "Together these used 38 vCPU-minutes."]}}